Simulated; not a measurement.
{"formula": "NaI3O8", "space_group": "P-4", "property": "point defect", "of": {"defect": "interstitial O"}, "method": {"name": "r²SCAN supercell at one k-point, searched from several starting structures in PBEsol, relaxed in VASP, given its energies by single points in our DFT code, corrected for its size, and set against HSE06's band edges", "program": "VASP 6.6.1 for the supercells' structures, with our DFT code for their energies, our DFT code for the band edges and the permittivity, and pydefect 0.10.1 for the correction", "known_error": "This sort of defect wasn't checked systematically, but donors' levels deeper than 0.1 eV were 0.4 eV from measured ones on average, and anion vacancies' 0.6 eV; formation energies were 0.5 eV off for Schottky and Frenkel pairs, nearly all in halides, and a like calculation of neutral oxygen vacancies was 0.8 eV off. All those tests but the oxygen vacancies' had VASP's energies for the supercells, and not our DFT code's. The cells weren't relaxed again in our DFT code, which would usually change the energies only slightly."}, "notes": ["Charges from +2 to −2 were calculated, in a supercell of 48 atoms whose images lie 10.0 Å apart. There, at one mean-value k-point, away from Γ, VASP relaxed 18 defect structures with PBEsol, and then, with r²SCAN, the best at each charge that the defect held. A relaxation stops, often at its first step in the second functional, once it is predicted to gain under 4 meV more in the first or 8 meV in the second, and that gain is counted. One that runs out of steps may have up to 50 meV left. The size correction (after Kumagai and Oba) uses a static permittivity of 7.1 to 17.6 by axis.", "The remaining notes are on the crystal's structure and ground state.", "The gap in r²SCAN is typically 20 to 30% too narrow, by our tests."], "caution": "Some of these results are doubtful; see the notes after them.", "values": {"host_band_gap_eV": 4.65, "stable_charges": null, "transition_levels": [{"charges": "+2/+1", "above_valence_band_eV": null, "below_conduction_band_eV": null}, {"charges": "+1/0", "above_valence_band_eV": null, "below_conduction_band_eV": null}, {"charges": "0/-2", "above_valence_band_eV": null, "below_conduction_band_eV": null}], "formation_energy_with_fermi_level_at_valence_band_top_eV": {"+2": null, "+1": -0.42, "0": null, "-1": 3.92, "-2": 5.82}, "formation_energy_with_fermi_level_in_mid_gap_eV": null, "growth_for_these_energies": {"chemical_potentials_from_elements_at_0_K_eV": {"O": 0.0}, "in_equilibrium_with": ["solid NaIO₃ from the Materials Project"]}, "unpaired_electrons": {"+2": 2, "+1": 1, "0": 0, "-2": 0}}, "structure": {"cell": {"a": 8.15, "c": 5.766}, "sites": [["Na", "1a", 0, 0, 0], ["Na", "1c", 0.5, 0.5, 0], ["I", "2g", 0, 0.5, 0.1059], ["I", "4h", 0.23, 0.2482, 0.613], ["O", "4h", 0.0133, 0.2257, 0.6583], ["O", "4h", 0.0891, 0.7343, 0.1412], ["O", "4h", 0.1675, 0.4472, 0.3017], ["O", "4h", 0.2682, 0.4272, 0.7873]], "relaxed_in": "r²SCAN", "starting_structure": "a calculated one from the Materials Project"}, "ground_state": {"method": "r²SCAN", "program": "our DFT code", "energy_above_hull_meV_per_atom": 0, "magnetic_order": "none"}, "notes_on_the_results": {"notes": ["Aligned by the mean electrostatic potential, HSE06's valence-band top lies 0.65 eV below r²SCAN's, and its conduction-band bottom 0.29 eV above r²SCAN's, whose gap is 3.72 eV with the supercell's settings. These values leave out spin–orbit coupling, which narrows the ground state's gap by 0.09 eV. Unless it is said below, a deep level stays put while those edges move, so its depth changes by that edge's shift.", "The formation energies and levels are from single points in our DFT code with r²SCAN, at the same k-point, on the structures that VASP relaxed: the perfect cell's and the defect's at charges of +2, +1, 0, −1 and −2. The elements' energies are our DFT code's too, as the chemical potentials are. The structures, the spins, the orbitals that decide which states count and the relaxation that follows a capture are VASP's. So are r²SCAN's own gap and band edges above.", "At a charge of −2, it has 1 I at 1.83 Å and 1 Na at 2.42 Å, and one O atom has moved 1.3 Å away from it. At a charge of +1, with one unpaired electron and 94% of the atoms' spin on two O, it has 1 O at 1.30 Å. At a charge of +2, with two unpaired electrons and 96% of the atoms' spin on two O, it has 1 O at 1.21 Å, and one Na atom has moved 1.0 Å away from it.", "At a charge of 0 it or the atoms near it can rearrange, but the best such structure that was found misses being stable by 0.10 eV where it comes nearest: it has 1 O at 1.44 Å.", "By these energies the crystal can't form from I₂ and O₂ at 1000 K and 1 bar (−1.06 eV for I and −1.10 eV for O), so the growth that needs the least of those gases is taken, whether or not it is the best.", "The following capture's numbers are only for information, and aren't settled, since the energy of one of its two charges isn't. At a charge of +1 the defect can capture an electron from the conduction-band bottom, which frees 2.46 eV. The atoms then move, by 8.7 amu^½ Å in mass-weighted distance, and give 1.61 eV to phonons, so the emission peaks at 0.85 eV. Of that relaxation, 0.40 eV is the correction for the cell's size, mostly for the ions' polarisation beyond it. The motion and its forces are only those within the cell. By the forces that set off that motion, the phonons' mean energy is 62 meV, and so the Huang–Rhys factor is 26. That makes the band 0.75 eV wide at half its height in the cold, and 0.82 eV at 300 K. The two states' parabolas cross 0.11 eV up, which is the classical barrier to capture without light. Any error in HSE06's gap passes into these energies. This capture is at the level (+1/0), 2.19 eV above the valence-band top and 2.46 eV below the conduction-band bottom. That isn't among the levels above, since the state at a charge of 0 misses being stable by 0.10 eV where it comes nearest. In that state, it has 1 O at 1.44 Å. Stiff modes rule the phonons' mean energy, and far softer ones the atoms' motion, so that Huang–Rhys factor can't be trusted. The electron is taken from its band's edge, though by this method it first traps itself in this crystal, by 1.51 eV, which would lower the zero-phonon line by as much. In our tests in GaN, this method's emission peaks were 0.15 to 0.9 eV too low.", "At a charge of −2 at least one starting structure didn't settle, or rearranged the whole cell, and is left out.", "The closed shell at a charge of 0 came out unstable beside a stable open one, from whose structure it wasn't started. So a lower form or spin of it may have been missed, and its energy and levels aren't settled. That charge may be the lowest in mid-gap, so the energy there isn't settled.", "These numbers aren't settled, and are only for information. The charges that came out stable are +2, +1 and −2. With the Fermi level at the valence-band top, the formation energy came out at 1.76 eV at a charge of 0. Counted from the valence-band top, the runs put the level (+1/−2) at 2.08 eV.", "With the Fermi level near enough to the valence-band top, or less than 1.74 eV below the conduction-band bottom, its energy is below zero, so it would form until it had pushed the Fermi level back.", "Each charge's spin was chosen at a k-point that splits degenerate levels, and in PBEsol unless another came close there, so a higher one may be the true one. Only its likeliest places were calculated, so a lower one may have been missed. Only the nearest neighbours are listed, so longer bonds may be left out. HSE06 often makes so wide a gap too narrow, by a few tenths of an eV or, in the widest, by over 2 eV, so levels may lie further from one edge or both than is given, and one just inside the true gap may be missed. The edges' error also passes into the formation energies of charged states, and of those with a shallow or localised carrier.", "At one or more charges, the potentials at the distant atoms, on which the correction for the supercell's size is aligned, disagree among themselves. So that correction is unusually uncertain there, and the values that it's likeliest to spoil aren't given."]}, "run_times": {"this_property": ["Our DFT code, r²SCAN single point, 7 runs: from 12 s (49 atoms, 1 k-point, charged cell) to 53 s (49 atoms, 1 k-point, spin-polarised, charged cell) on 4 vCPUs (Intel Xeon), summing to 3.9 min.", "Our DFT code, HSE06 single point with band energies (24 atoms, 16 k-points, bands at 2 k-points): 1.9 min on 16 vCPUs (AMD EPYC).", "Our DFT code, r²SCAN single point with band energies (24 atoms, 54 k-points, bands at 4 k-points): 25 s on 4 vCPUs (AMD EPYC).", "Our DFT code, r²SCAN DFPT Γ-point phonons, permittivity and Born charges with their ground state (24 atoms, 24 k-points, 96-point k-mesh for the field's response in a reduced basis): 22 min on 16 vCPUs (Intel Xeon).", "pydefect, finite-size charge corrections, 18 runs: 1 to 3 s each on 4 vCPUs, summing to 25 s.", "Its runs, timed or not, include those on the perfect crystal, and any on an element, but not those behind its hull of competing phases."]}}